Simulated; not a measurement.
{"formula": "Ni2F5", "space_group": "C2/m", "property": "plasma frequency and Fermi velocity", "method": {"name": "r²SCAN+U (U = 2.4 eV on Ni)", "program": "The DFT code and BoltzTraP2 26.3.1", "known_error": "In our tests on 28 metals, its plasma frequencies missed the measured ones by 13% in the median and were mostly too high, most of all in the magnets Fe and FeSn, at 1.7 and 2.6 times the measured."}, "notes": ["BoltzTraP2 interpolated the bands from 1388 irreducible k-points. The sums over the Fermi surface are at 300 K, without spin–orbit coupling. The plasma frequency is Drude's, unscreened. All electrons are taken to have one mean free path λ, which isn't calculated. Correlations that make electrons heavier are left out.", "These figures depend on the U, and this method can leave a real Mott insulator metallic.", "These are the figures of the magnetic order that is given, and can change much with that order.", "The remaining notes are on the crystal's structure and ground state.", "r²SCAN+U can choose the wrong magnetic order, or give one to a crystal that really has none."], "caution": "Some of these results are doubtful; see the notes after them.", "structure": {"cell": {"a": 9.138, "b": 3.576, "c": 6.198, "beta": 128.13}, "sites": [["Ni", "2a", 0, 0, 0], ["Ni", "2d", 0, 0.5, 0.5], ["F", "2b", 0, 0.5, 0], ["F", "4i", 0.0449, 0, 0.3536], ["F", "4i", 0.2492, 0, 0.1755]], "relaxed_in": "r²SCAN+U (U = 2.4 eV on Ni)", "starting_structure": "a calculated one from the Open Quantum Materials Database"}, "values": {"plasma_frequency_eV": 1.34, "rms_fermi_velocity_1e5_m_per_s": 2.22, "resistivity_times_mean_free_path_1e-16_ohm_m2": 64.6, "lowest_plasma_frequency_eV": 1.08, "highest_plasma_frequency_eV": 1.46, "resistivity_times_mean_free_path_along_best_axis_1e-16_ohm_m2": 49.5, "resistivity_times_mean_free_path_along_worst_axis_1e-16_ohm_m2": 93.7, "spin_polarisation_of_current_percent": 100}, "ground_state": {"method": "r²SCAN+U", "program": "dft", "energy_above_hull_meV_per_atom": 99, "magnetic_order": "ferromagnetic", "kind_of_order_is_decided_in_this_method": false}, "notes_on_the_results": {"notes": ["The plasma frequency is 1.46 eV at 6° from c, 1.43 along b and 1.08 at 6° from the normal to the bc plane, with a root mean square of 1.34.", "The resistivity times λ is 49.5 × 10⁻¹⁶ Ω m² at 5° from c, 64.2 along b and 93.7 at 5° from the normal to the bc plane, with a harmonic mean of 64.6.", "The mean plasma frequency is 1.34 eV for the majority spin and 0.00 eV for the minority spin, which add in squares. In these sums the two spins have 0.16 and 0.00 states per eV and atom. With one relaxation time, the current's spin polarisation is 100%, in favour of the majority spin.", "In this method it has few carriers, whose number rests on a slight overlap of the bands, so these figures are only rough.", "The remaining notes are on the crystal's structure and ground state.", "The crystal's relaxation began in space group P-1 with 7 atoms in the primitive cell, and ended within 0.03 Å of the higher symmetry of space group C2/m.", "The magnetic order is undecided, since the lowest states are too close to rank with confidence.", "The crystal comes out as a metal with its U, which suits insulators: a U favours moments, and an order of charges or orbitals that would open a gap can be missed."]}, "run_times": {"this_property": ["r²SCAN+U single point with band energies, 4 runs (7 atoms, 1,152 k-points, spin-polarised): from 27 s (bands at 485 k-points) to 32 s (bands at 320 k-points) on 16 vCPUs, summing to 1.9 min.", "BoltzTraP2, band interpolation and Boltzmann transport, 2 runs (7 atoms, 2 bands): 5 s (485 irreducible k-points) and 10 s (1,388 irreducible k-points) on 4 vCPUs (AMD EPYC).", "Together these used 32 vCPU-minutes."]}}